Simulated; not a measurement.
{"formula": "SnSbO4", "space_group": "Cmmm", "property": "orbital make-up of the electronic states", "method": {"name": "r²SCAN, with Löwdin's projections of the states", "program": "our DFT code", "known_error": "In our tests on 61 crystals, our DFT code and VASP agreed within 0.05 eV on a centre and 1 point on a share nine times in ten, but another choice of orbitals often changes a share by 10 to 60% of itself, and typically moves a centre by 0.1 eV, or by 0.3 for an early metal's d and 0.7 for a metal's p."}, "notes": ["Our DFT code projects the states on free atoms' orbitals, made orthogonal by Löwdin's method, and our own script averages over energy, so counts and shares are approximate.", "A shell's centre is the mean energy of the middle 80% of its filled states, over all its element's atoms, and its marks are the means around their 10% and 90% points. Its count includes its share of the bonds, so a formally empty shell has one too.", "What a shell has below the lowest energy that is counted, as in the 2s bands of N, O and F, is left out, so its count can be short.", "Energies are from the valence-band top, and states are counted down to −12 eV, or −17 for Sn 5s and Sb 5s. A shell may have gaps between its marks, so its centre is a mean and needn't be a level. Weight in a distant band can pull a mark far out, and the centre too.", "The shares of the highest filled and the lowest empty state are means over any states that are degenerate with them. Those within 0.3 eV can differ, since a flatter band nearby can outweigh that state.", "The rest of the states lies in shells that aren't named, such as most elements' outer s, or in no orbital, as between the atoms.", "These states are calculated without spin–orbit coupling, which would split Sb 5p and Sn 5p."], "values": {"filled_shells": {"Sn 5s": {"electrons_per_atom": 0.7, "centre_eV": -8.99, "lower_mark_eV": -10.7, "upper_mark_eV": -5.6}, "Sn 5p": {"electrons_per_atom": 0.9, "centre_eV": -6.42, "lower_mark_eV": -8.5, "upper_mark_eV": -4.6}, "Sb 5s": {"electrons_per_atom": 1.2, "centre_eV": -8.15, "lower_mark_eV": -11.3, "upper_mark_eV": -0.6}, "Sb 5p": {"electrons_per_atom": 1.2, "centre_eV": -6.82, "lower_mark_eV": -8.6, "upper_mark_eV": -4.9}, "O 2p": {"electrons_per_atom": 5.0, "centre_eV": -5.11, "lower_mark_eV": -8.6, "upper_mark_eV": -3.3}}, "shares_within_0.3_eV_of_the_valence_band_top_percent": {"O 2p": 59, "Sb 5s": 33, "Sn 5p": 1, "Sn 5s": 1, "Sb 5p": 1, "the rest": 5}, "shares_within_0.3_eV_of_the_conduction_band_bottom_percent": {"O 2p": 39, "Sb 5s": 25, "Sn 5s": 19, "Sn 5p": 2, "Sb 5p": 2, "the rest": 13}, "shares_of_the_highest_filled_state_percent": {"O 2p": 61, "Sb 5s": 34, "Sn 5p": 1, "the rest": 4}, "shares_of_the_lowest_empty_state_percent": {"O 2p": 35, "Sb 5s": 22, "Sn 5s": 20, "Sn 5p": 3, "Sb 5p": 3, "the rest": 17}}, "structure": {"cell": {"a": 6.772, "b": 6.862, "c": 6.591}, "sites": [["Sn", "4k", 0, 0, 0.2468], ["Sb", "2b", 0.5, 0, 0], ["Sb", "2c", 0.5, 0, 0.5], ["O", "4i", 0, 0.2002, 0], ["O", "4j", 0, 0.1817, 0.5], ["O", "8o", 0.3045, 0, 0.2235]], "relaxed_in": "r²SCAN", "starting_structure": "a calculated one from the Alexandria database"}, "ground_state": {"method": "r²SCAN", "program": "our DFT code", "energy_above_hull_meV_per_atom": 118, "magnetic_order": "none"}, "notes_on_the_results": {"notes": ["The remaining notes are on the crystal's structure and ground state.", "At its size, the gap in r²SCAN is typically 20 to 40% too narrow, by our tests, and can be under half the real one."]}, "run_times": {"this_property": ["Our DFT code, r²SCAN single point with density of states (12 atoms, 180 k-points, 1,296-point k-mesh for the density of states): 16 s on 16 vCPUs (AMD EPYC)."]}}